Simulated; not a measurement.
{"formula": "ScZn3", "space_group": "Fm-3m", "property": "relaxed structure and formation energy", "method": {"name": "r²SCAN", "program": "dft", "known_error": "On alloys and other crystals with few anions or none in our tests, it missed measured formation enthalpies by 0.05 eV per atom and volumes by 1.5% on average. Its competing phases and elements may have used any of our builds. Put on one zero, their energies agreed within 0.13 meV per atom in nine of ten, but about one magnetic run in fifty ended in another state."}, "notes": ["A learned potential took the relaxation's first steps, and DFT finished it. No distortion of lower symmetry was looked for, except any that an order of spins or orbitals brings, so the crystal may be unstable against one.", "The hull is built from a list of measured and predicted phases of these elements, in the same method. Most of those were relaxed by a learned potential and then loosely by DFT, which in a few left the potential's cell as it was.", "In our tests the cohesive energies of 22 transition metals missed by 0.4 eV per atom on average, and a compound carries its elements' errors in proportion.", "The states at the Fermi level are averaged over about 0.1 eV.", "A label such as Zn1 counts that element's sites, in the structure's order.", "The formation energy is relative to hcp Sc (ferromagnetic in r²SCAN, unlike the real metal; the moments lower that metal by about 40 meV per Sc atom) and hcp Zn.", "The relaxed crystal is itself among the listed phases, one from the Materials Project."], "values": {"formation_energy_eV_per_atom": -0.313, "energy_above_hull_meV_per_atom": 46, "cohesive_energy_eV_per_atom": 2.42, "band_gap_eV": 0.0, "states_at_fermi_level_per_eV_per_atom": 0.29, "unenhanced_sommerfeld_coefficient_mJ_per_K2_per_mol_of_atoms": 0.67, "density_g_per_cm3": 6.4, "volume_Å3_per_atom": 15.65, "magnetic_order": "none", "dimensions_of_bonding": 3, "is_polar": false, "nearest_neighbours_Å": {"Sc–Zn": 2.73, "Zn–Zn": 2.73}, "neighbours": {"Sc": "14 Zn (8 at 2.73 and 6 at 3.15 Å)", "Zn1": "8 Zn at 2.73 Å and 6 Sc at 3.15 Å", "Zn2": "10 Zn (4 at 2.73 and 6 at 3.15 Å) and 4 Sc at 2.73 Å"}, "lowest_mixture_of_other_formulas": [{"formula": "Sc2Zn7", "space_group": "Cmcm", "share_of_atoms": 0.75, "formation_energy_eV_per_atom": -0.327, "structure_is_by_analogy": true}, {"formula": "ScZn2", "space_group": "P6/mmm", "share_of_atoms": 0.25, "formation_energy_eV_per_atom": -0.407, "structure_is_by_analogy": true}], "energy_above_that_mixture_meV_per_atom": 34}, "structure": {"cell": {"a": 6.303}, "sites": [["Sc", "4a", 0, 0, 0], ["Zn", "4b", 0.5, 0.5, 0.5], ["Zn", "8c", 0.25, 0.25, 0.25]], "relaxed_in": "r²SCAN", "before_relaxation": {"source": "a calculated one from the Materials Project", "space_group": "Fm-3m", "cell": {"a": 6.313}, "sites": [["Sc", "4a", 0, 0, 0], ["Zn", "4b", 0.5, 0.5, 0.5], ["Zn", "8c", 0.25, 0.25, 0.25]]}}, "notes_on_the_results": {"notes": ["The crystal lies 46 meV per atom above another structure of this formula, one built by analogy with a form of LuZn₃, in space group Pnma. That structure has a formation energy of −0.359 eV per atom and 16.2 Å³ per atom, and is listed with 16 atoms in its primitive cell. On its own mesh of k-points, that structure's gap is zero in r²SCAN.", "No lower state came from starting with parallel spins."]}, "run_times": {"relaxation_and_ground_state": ["The learned potential PET-MAD, first guess at the structure, which DFT may not use (4 atoms): 10 s on 4 vCPUs (Intel Xeon).", "r²SCAN single point, 4 runs (4 atoms): from 3 s (5×5×5 k-mesh, spin-polarised) to 4 s (8×8×8 k-mesh, light settings) on 4 vCPUs (Intel Xeon), summing to 14 s.", "r²SCAN relaxation, 2 runs (4 atoms): 6 s (15×15×15 k-mesh, 2 steps) and 7 s (9×9×9 k-mesh, 4 steps) on 4 vCPUs (Intel Xeon).", "r²SCAN single point with band energies (4 atoms, 9×9×9 k-mesh, bands at 132 k-points): 6 s on 4 vCPUs (Intel Xeon).", "Together these used 2.9 vCPU-minutes."]}}